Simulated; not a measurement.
{"material": "amorphous Al₀.₉Nb₀.₁O₁.₆ on 4H-SiC", "family": "amorphous insulators on GaN and silicon carbide", "design": {"channel": "4H-SiC", "host": "Al", "guest": "Nb", "share": 0.1, "nitrogen": 0}, "what": "one periodic stack of amorphous Al₀.₉Nb₀.₁O₁.₆ and 4H-SiC(0001), with two interfaces", "formula": "Al38Nb4C120H24O79Si120", "method": "Quenched from the melt with the learned potential PET-MAD, and partly relaxed in r²SCAN with the channel's inner planes held. The barriers use this stack's line-up, HSE06 edges for the channel, and dielectric-dependent PBE0 edges for the vibrating glass. The channel is two mirrored halves, whose backs are capped with hydrogen and face each other across a gap.", "check_against_measurements": {"summary": "Barriers for holes were compared with 18 photoemission values from three groups, mostly of simple oxides on GaN. A change of insulator within one group's values was 0.63 eV off, against 1.03 eV for predicting no change, but among the metal oxides alone it was hardly better than predicting no change. Barriers for electrons failed the same check (1.6 eV off, no better than no change), and oxynitrides, the interface's own dipole and the other properties are unchecked.", "properties": {"barrier for holes": {"bar": "missed, with an error in a change of 0.63 eV, where 0.5 was allowed and predicting no change gives 1.03", "least_change_taken_as_resolved": "0.65 eV"}}, "failed": {"barrier for electrons": "an error in a change of 1.63 eV, against a bar of 0.50 and 1.60 for predicting no change"}}, "known_limit": "Against 12 measured cases on GaN and SiC, ten of this method's conduction edges were within about 0.8 eV, as often high as low. MgO's was about 3 eV too low, and that of an oxide of Al and Ti 1.5 eV too high. So a change in the barrier for electrons between insulators was no better than predicting none.", "caveats": ["By our own rule, a cell is partly crystallised if its cations' strongest Bragg peak is over half a perfect crystal's. Glassy ones have 0.15 to 0.4 of it, and some lie between.", "The hybrid's gaps of these glasses can miss those of real films by about 2 eV either way. Silica's is 9.9 eV against a measured 8.9 (Afanas'ev and Stesmans, 2000), and MgO's barriers on GaN are 2.3 eV for holes and 0.1 for electrons, against a measured 1.2 and 2.8 (Supardan and colleagues, 2019)."], "against_photoemission": "This very pair wasn't compared. In the check's Al₂O₃ on 4H-SiC, the insulator's conduction edge over the channel's valence edge is 0.82 eV below one group's measured value, and the barrier for holes is 0.71 eV above one group's measured value. This design may miss by another amount.", "quench_ps": 13.8, "partly_crystallised": false, "strongest_bragg_peak_of_the_cations": 0.167, "barriers_ev": {"electrons": -0.263, "holes": 4.049}, "r2scan_gap_at_one_k_point_ev": 0.727, "largest_force_left_ev_angstrom": 0.336, "structure_from_learned_potential": {"lattice_angstrom": [[9.228, 5.328, 0.0], [-9.228, 5.328, 0.0], [0.0, 0.0, 44.667]], "sites_fractional": [["Si", 0.0083, 0.5057, 0.6149], ["Si", 0.1646, 0.8361, 0.6133], ["Si", 0.0004, 0.004, 0.6119], ["Si", 0.1689, 0.3368, 0.614], ["Si", 0.3388, 0.673, 0.6142], ["Si", 0.3338, 0.1708, 0.6122], ["Si", 0.5033, 0.5042, 0.6143], ["Si", 0.6691, 0.8353, 0.6139], ["Si", 0.5041, 0.0083, 0.616], ["Si", 0.671, 0.3372, 0.6139], ["Si", 0.8371, 0.6694, 0.6135], ["Si", 0.8351, 0.1689, 0.6137], ["C", 0.1721, 0.6732, 0.5999], ["C", 0.3351, 0.0031, 0.6009], ["C", 0.1691, 0.1711, 0.5983], ["C", 0.3364, 0.5053, 0.5999], ["C", 0.5028, 0.8402, 0.6005], ["C", 0.5021, 0.3363, 0.5999], ["C", 0.6689, 0.6681, 0.5998], ["C", 0.8335, 0.002, 0.5992], ["C", 0.6673, 0.1688, 0.5994], ["C", 0.8385, 0.5027, 0.6], ["C", 0.0013, 0.8362, 0.5984], ["C", 0.0028, 0.3364, 0.6001], ["Si", 0.1675, 0.6677, 0.5575], ["Si", 0.3339, 0.0003, 0.5575], ["Si", 0.1671, 0.1677, 0.5567], ["Si", 0.3338, 0.5011, 0.5576], ["Si", 0.5004, 0.835, 0.5578], ["Si", 0.5003, 0.334, 0.5574], ["Si", 0.6668, 0.6666, 0.5575], ["Si", 0.833, 0.0002, 0.5572], ["Si", 0.6664, 0.1665, 0.5575], ["Si", 0.8344, 0.5001, 0.5577], ["Si", 0.0, 0.8334, 0.5569], ["Si", 0.0004, 0.3339, 0.5577], ["C", 0.1667, 0.5, 0.5432], ["C", 0.3333, 0.8333, 0.5432], ["C", 0.1667, 1.0, 0.5432], ["C", 0.3333, 0.3333, 0.5432], ["C", 0.5, 0.6667, 0.5432], ["C", 0.5, 0.1667, 0.5432], ["C", 0.6667, 0.5, 0.5432], ["C", 0.8333, 0.8333, 0.5432], ["C", 0.6667, 1.0, 0.5432], ["C", 0.8333, 0.3333, 0.5432], ["C", 0.0, 0.6667, 0.5432], ["C", 0.0, 0.1667, 0.5432], ["Si", 0.1667, 0.5, 0.5008], ["Si", 0.3333, 0.8333, 0.5008], ["Si", 0.1667, 1.0, 0.5008], ["Si", 0.3333, 0.3333, 0.5008], ["Si", 0.5, 0.6667, 0.5008], ["Si", 0.5, 0.1667, 0.5008], ["Si", 0.6667, 0.5, 0.5008], ["Si", 0.8333, 0.8333, 0.5008], ["Si", 0.6667, 1.0, 0.5008], ["Si", 0.8333, 0.3333, 0.5008], ["Si", 0.0, 0.6667, 0.5008], ["Si", 0.0, 0.1667, 0.5008], ["C", 0.1667, 0.6667, 0.4867], ["C", 0.3333, 0.0, 0.4867], ["C", 0.1667, 0.1667, 0.4867], ["C", 0.3333, 0.5, 0.4867], ["C", 0.5, 0.8333, 0.4867], ["C", 0.5, 0.3333, 0.4867], ["C", 0.6667, 0.6667, 0.4867], ["C", 0.8333, 0.0, 0.4867], ["C", 0.6667, 0.1667, 0.4867], ["C", 0.8333, 0.5, 0.4867], ["C", 0.0, 0.8333, 0.4867], ["C", 0.0, 0.3333, 0.4867], ["Si", 0.1667, 0.6667, 0.4444], ["Si", 0.3333, 0.0, 0.4444], ["Si", 0.1667, 0.1667, 0.4444], ["Si", 0.3333, 0.5, 0.4444], ["Si", 0.5, 0.8333, 0.4444], ["Si", 0.5, 0.3333, 0.4444], ["Si", 0.6667, 0.6667, 0.4444], ["Si", 0.8333, 0.0, 0.4444], ["Si", 0.6667, 0.1667, 0.4444], ["Si", 0.8333, 0.5, 0.4444], ["Si", 0.0, 0.8333, 0.4444], ["Si", 0.0, 0.3333, 0.4444], ["C", 1.0, 0.5, 0.4304], ["C", 0.1667, 0.8333, 0.4304], ["C", 0.0, 0.0, 0.4304], ["C", 0.1667, 0.3333, 0.4304], ["C", 0.3333, 0.6667, 0.4304], ["C", 0.3333, 0.1667, 0.4304], ["C", 0.5, 0.5, 0.4304], ["C", 0.6667, 0.8333, 0.4304], ["C", 0.5, 1.0, 0.4304], ["C", 0.6667, 0.3333, 0.4304], ["C", 0.8333, 0.6667, 0.4304], ["C", 0.8333, 0.1667, 0.4304], ["Si", 1.0, 0.5, 0.388], ["Si", 0.1667, 0.8333, 0.388], ["Si", 0.0, 0.0, 0.388], ["Si", 0.1667, 0.3333, 0.388], ["Si", 0.3333, 0.6667, 0.388], ["Si", 0.3333, 0.1667, 0.388], ["Si", 0.5, 0.5, 0.388], ["Si", 0.6667, 0.8333, 0.388], ["Si", 0.5, 1.0, 0.388], ["Si", 0.6667, 0.3333, 0.388], ["Si", 0.8333, 0.6667, 0.388], ["Si", 0.8333, 0.1667, 0.388], ["C", 0.1667, 0.6667, 0.3739], ["C", 0.3333, 0.0, 0.3739], ["C", 0.1667, 0.1667, 0.3739], ["C", 0.3333, 0.5, 0.3739], ["C", 0.5, 0.8333, 0.3739], ["C", 0.5, 0.3333, 0.3739], ["C", 0.6667, 0.6667, 0.3739], ["C", 0.8333, 0.0, 0.3739], ["C", 0.6667, 0.1667, 0.3739], ["C", 0.8333, 0.5, 0.3739], ["C", 0.0, 0.8333, 0.3739], ["C", 0.0, 0.3333, 0.3739], ["H", 0.1667, 0.6667, 0.35], ["H", 0.3333, 0.0, 0.35], ["H", 0.1667, 0.1667, 0.35], ["H", 0.3333, 0.5, 0.35], ["H", 0.5, 0.8333, 0.35], ["H", 0.5, 0.3333, 0.35], ["H", 0.6667, 0.6667, 0.35], ["H", 0.8333, 0.0, 0.35], ["H", 0.6667, 0.1667, 0.35], ["H", 0.8333, 0.5, 0.35], ["H", 0.0, 0.8333, 0.35], ["H", 0.0, 0.3333, 0.35], ["Si", 0.9947, 0.5016, 0.0005], ["Si", 0.1623, 0.8328, 0.0004], ["Si", 0.9979, 0.0057, 0.9989], ["Si", 0.1627, 0.3331, 0.9995], ["Si", 0.3277, 0.663, 0.001], ["Si", 0.3317, 0.1658, 0.9987], ["Si", 0.4952, 0.5003, 0.9986], ["Si", 0.6642, 0.8351, 0.0012], ["Si", 0.4879, 0.9914, 0.9977], ["Si", 0.6614, 0.3308, 0.0001], ["Si", 0.8319, 0.6694, 0.0], ["Si", 0.8295, 0.1693, 0.0003], ["C", 0.1627, 0.6659, 0.0144], ["C", 0.329, 0.9996, 0.0137], ["C", 0.1667, 0.169, 0.0133], ["C", 0.329, 0.4983, 0.0142], ["C", 0.4939, 0.8306, 0.0141], ["C", 0.4963, 0.3337, 0.0131], ["C", 0.6629, 0.6658, 0.0135], ["C", 0.8319, 0.0037, 0.0143], ["C", 0.6588, 0.1607, 0.0131], ["C", 0.829, 0.4995, 0.0146], ["C", 0.9987, 0.8381, 0.0138], ["C", 0.9973, 0.3349, 0.0138], ["Si", 0.1659, 0.6664, 0.0566], ["Si", 0.3328, 0.0002, 0.056], ["Si", 0.167, 0.167, 0.0559], ["Si", 0.3327, 0.4996, 0.0563], ["Si", 0.4988, 0.8332, 0.0563], ["Si", 0.4992, 0.3335, 0.0558], ["Si", 0.6658, 0.6659, 0.056], ["Si", 0.8335, 0.0009, 0.0563], ["Si", 0.6648, 0.1648, 0.0558], ["Si", 0.8326, 0.4999, 0.0564], ["Si", 0.0, 0.8347, 0.056], ["Si", 0.9997, 0.3337, 0.0563], ["C", 0.1667, 0.5, 0.0703], ["C", 0.3333, 0.8333, 0.0703], ["C", 0.1667, 1.0, 0.0703], ["C", 0.3333, 0.3333, 0.0703], ["C", 0.5, 0.6667, 0.0703], ["C", 0.5, 0.1667, 0.0703], ["C", 0.6667, 0.5, 0.0703], ["C", 0.8333, 0.8333, 0.0703], ["C", 0.6667, 1.0, 0.0703], ["C", 0.8333, 0.3333, 0.0703], ["C", 0.0, 0.6667, 0.0703], ["C", 0.0, 0.1667, 0.0703], ["Si", 0.1667, 0.5, 0.1127], ["Si", 0.3333, 0.8333, 0.1127], ["Si", 0.1667, 1.0, 0.1127], ["Si", 0.3333, 0.3333, 0.1127], ["Si", 0.5, 0.6667, 0.1127], ["Si", 0.5, 0.1667, 0.1127], ["Si", 0.6667, 0.5, 0.1127], ["Si", 0.8333, 0.8333, 0.1127], ["Si", 0.6667, 1.0, 0.1127], ["Si", 0.8333, 0.3333, 0.1127], ["Si", 0.0, 0.6667, 0.1127], ["Si", 0.0, 0.1667, 0.1127], ["C", 0.1667, 0.6667, 0.1269], ["C", 0.3333, 0.0, 0.1269], ["C", 0.1667, 0.1667, 0.1269], ["C", 0.3333, 0.5, 0.1269], ["C", 0.5, 0.8333, 0.1269], ["C", 0.5, 0.3333, 0.1269], ["C", 0.6667, 0.6667, 0.1269], ["C", 0.8333, 0.0, 0.1269], ["C", 0.6667, 0.1667, 0.1269], ["C", 0.8333, 0.5, 0.1269], ["C", 0.0, 0.8333, 0.1269], ["C", 0.0, 0.3333, 0.1269], ["Si", 0.1667, 0.6667, 0.1691], ["Si", 0.3333, 0.0, 0.1691], ["Si", 0.1667, 0.1667, 0.1691], ["Si", 0.3333, 0.5, 0.1691], ["Si", 0.5, 0.8333, 0.1691], ["Si", 0.5, 0.3333, 0.1691], ["Si", 0.6667, 0.6667, 0.1691], ["Si", 0.8333, 0.0, 0.1691], ["Si", 0.6667, 0.1667, 0.1691], ["Si", 0.8333, 0.5, 0.1691], ["Si", 0.0, 0.8333, 0.1691], ["Si", 0.0, 0.3333, 0.1691], ["C", 1.0, 0.5, 0.1831], ["C", 0.1667, 0.8333, 0.1831], ["C", 0.0, 0.0, 0.1831], ["C", 0.1667, 0.3333, 0.1831], ["C", 0.3333, 0.6667, 0.1831], ["C", 0.3333, 0.1667, 0.1831], ["C", 0.5, 0.5, 0.1831], ["C", 0.6667, 0.8333, 0.1831], ["C", 0.5, 1.0, 0.1831], ["C", 0.6667, 0.3333, 0.1831], ["C", 0.8333, 0.6667, 0.1831], ["C", 0.8333, 0.1667, 0.1831], ["Si", 1.0, 0.5, 0.2255], ["Si", 0.1667, 0.8333, 0.2255], ["Si", 0.0, 0.0, 0.2255], ["Si", 0.1667, 0.3333, 0.2255], ["Si", 0.3333, 0.6667, 0.2255], ["Si", 0.3333, 0.1667, 0.2255], ["Si", 0.5, 0.5, 0.2255], ["Si", 0.6667, 0.8333, 0.2255], ["Si", 0.5, 1.0, 0.2255], ["Si", 0.6667, 0.3333, 0.2255], ["Si", 0.8333, 0.6667, 0.2255], ["Si", 0.8333, 0.1667, 0.2255], ["C", 0.1667, 0.6667, 0.2396], ["C", 0.3333, 0.0, 0.2396], ["C", 0.1667, 0.1667, 0.2396], ["C", 0.3333, 0.5, 0.2396], ["C", 0.5, 0.8333, 0.2396], ["C", 0.5, 0.3333, 0.2396], ["C", 0.6667, 0.6667, 0.2396], ["C", 0.8333, 0.0, 0.2396], ["C", 0.6667, 0.1667, 0.2396], ["C", 0.8333, 0.5, 0.2396], ["C", 0.0, 0.8333, 0.2396], ["C", 0.0, 0.3333, 0.2396], ["H", 0.1667, 0.6667, 0.2636], ["H", 0.3333, 0.0, 0.2636], ["H", 0.1667, 0.1667, 0.2636], ["H", 0.3333, 0.5, 0.2636], ["H", 0.5, 0.8333, 0.2636], ["H", 0.5, 0.3333, 0.2636], ["H", 0.6667, 0.6667, 0.2636], ["H", 0.8333, 0.0, 0.2636], ["H", 0.6667, 0.1667, 0.2636], ["H", 0.8333, 0.5, 0.2636], ["H", 0.0, 0.8333, 0.2636], ["H", 0.0, 0.3333, 0.2636], ["O", 0.8268, 0.1695, 0.6497], ["O", 0.726, 0.4187, 0.809], ["O", 0.5334, 0.7911, 0.8602], ["Al", 0.9628, 0.7348, 0.6789], ["O", 0.1556, 0.7079, 0.9155], ["O", 0.8046, 0.2889, 0.9087], ["Al", 0.3372, 0.3406, 0.6652], ["Al", 0.8221, 0.5531, 0.8423], ["O", 0.0397, 0.829, 0.755], ["Al", 0.156, 0.0103, 0.6647], ["Nb", 0.9049, 0.1388, 0.761], ["O", 0.9999, 0.035, 0.9631], ["Al", 0.1053, 0.8076, 0.8915], ["Al", 0.423, 0.2577, 0.7281], ["O", 0.314, 0.6477, 0.963], ["O", 0.6092, 0.244, 0.7641], ["O", 0.6739, 0.8313, 0.8062], ["Al", 0.9107, 0.3071, 0.8769], ["Al", 0.5216, 0.7797, 0.6752], ["Al", 0.9211, 0.0608, 0.8808], ["O", 0.3168, 0.1689, 0.651], ["O", 0.5947, 0.944, 0.6995], ["O", 0.3292, 0.513, 0.751], ["Al", 0.9906, 0.6745, 0.9425], ["O", 0.2584, 0.983, 0.8981], ["Al", 0.9533, 0.8415, 0.8356], ["O", 0.7105, 0.5446, 0.8728], ["O", 0.6727, 0.7029, 0.7556], ["O", 0.657, 0.8235, 0.6497], ["Nb", 0.3654, 0.1567, 0.9193], ["O", 0.0917, 0.9816, 0.8121], ["Al", 0.1994, 0.6561, 0.7931], ["O", 0.4705, 0.8117, 0.9173], ["Al", 0.6495, 0.6125, 0.7212], ["O", 0.8514, 0.6805, 0.9645], ["O", 0.8475, 0.6735, 0.6493], ["O", 0.0154, 0.2345, 0.9058], ["O", 0.3484, 0.6852, 0.6521], ["O", 0.6917, 0.0419, 0.7543], ["O", 0.0418, 0.5271, 0.6503], ["O", 0.3184, 0.5105, 0.9046], ["O", 0.3241, 0.787, 0.7001], ["O", 0.9281, 0.0987, 0.8006], ["O", 0.2815, 0.2587, 0.9069], ["O", 0.1015, 0.4023, 0.862], ["Al", 0.3184, 0.6687, 0.732], ["Al", 0.0867, 0.1402, 0.8217], ["Al", 0.8205, 0.3554, 0.9452], ["O", 0.8852, 0.2954, 0.7688], ["O", 0.8619, 0.5123, 0.7533], ["O", 0.8462, 0.1971, 0.9626], ["Al", 0.6808, 0.6803, 0.7937], ["O", 0.9801, 0.5042, 0.9629], ["Al", 0.022, 0.6617, 0.7382], ["O", 0.6647, 0.3197, 0.9642], ["O", 0.4519, 0.9591, 0.9619], ["O", 0.4584, 0.8258, 0.7547], ["O", 0.7551, 0.2659, 0.7055], ["O", 0.471, 0.4982, 0.9622], ["O", 0.601, 0.4249, 0.7242], ["O", 0.4912, 0.4878, 0.651], ["Al", 0.447, 0.9772, 0.6933], ["Al", 0.7233, 0.3912, 0.8918], ["O", 0.3197, 0.3129, 0.7046], ["O", 0.5723, 0.0159, 0.8132], ["Al", 0.177, 0.6254, 0.6775], ["O", 0.033, 0.5002, 0.808], ["O", 0.345, 0.0236, 0.7716], ["O", 0.6717, 0.329, 0.65], ["O", 0.8154, 0.5182, 0.9216], ["Al", 0.5624, 0.3608, 0.7865], ["O", 0.6685, 0.848, 0.9658], ["Al", 0.2204, 0.3837, 0.7232], ["O", 0.0963, 0.1551, 0.8609], ["Al", 0.948, 0.8773, 0.7268], ["O", 0.0807, 0.2325, 0.7408], ["O", 0.1556, 0.8488, 0.651], ["O", 0.0066, 0.7387, 0.8569], ["Nb", 0.5158, 0.0172, 0.7737], ["O", 0.2105, 0.5197, 0.7042], ["O", 0.5415, 0.2595, 0.9003], ["Al", 0.6394, 0.8713, 0.7326], ["O", 0.8201, 0.9941, 0.9149], ["O", 0.3925, 0.3009, 0.7666], ["O", 0.5319, 0.5046, 0.8007], ["O", 0.8437, 0.4133, 0.8599], ["O", 0.3378, 0.159, 0.9616], ["Al", 0.1855, 0.3269, 0.8872], ["O", 0.2002, 0.3183, 0.8091], ["Al", 0.8698, 0.4275, 0.7876], ["Al", 0.7244, 0.3571, 0.7322], ["O", 0.0399, 0.6491, 0.6997], ["O", 0.8324, 0.7069, 0.7095], ["O", 0.8511, 0.9094, 0.8544], ["O", 0.1676, 0.6512, 0.7544], ["O", 0.5107, 0.0284, 0.6541], ["O", 0.0723, 0.9252, 0.6977], ["Al", 0.1679, 0.9125, 0.7853], ["O", 0.8467, 0.9605, 0.7343], ["O", 0.1854, 0.3362, 0.6502], ["O", 0.634, 0.7016, 0.9091], ["O", 0.828, 0.6907, 0.8146], ["O", 0.5462, 0.6941, 0.7081], ["Al", 0.6531, 0.8587, 0.929], ["O", 0.9561, 0.788, 0.9124], ["O", 0.1593, 0.8098, 0.9637], ["O", 0.0115, 0.0101, 0.6478], ["O", 0.3041, 0.5823, 0.8074], ["O", 0.1621, 0.3413, 0.962], ["O", 0.2028, 0.8029, 0.8074], ["Al", 0.3183, 0.4914, 0.946], ["Al", 0.4687, 0.6795, 0.8933], ["Al", 0.7149, 0.2131, 0.669], ["O", 0.4236, 0.1087, 0.7115], ["Al", 0.353, 0.4471, 0.7855], ["O", 0.8142, 0.1247, 0.86], ["Al", 0.3167, 0.7993, 0.9412], ["Al", 0.1478, 0.4417, 0.8249], ["Nb", 0.676, 0.9363, 0.838], ["Al", 0.9488, 0.1363, 0.9411], ["Al", 0.7718, 0.6533, 0.907]]}, "structure_after_r2scan": {"lattice_angstrom": [[9.228, 5.328, 0.0], [-9.228, 5.328, 0.0], [0.0, 0.0, 44.667]], "sites_fractional": [["Si", 0.0077, 0.5027, 0.6147], ["Si", 0.1643, 0.8341, 0.6134], ["Si", 0.0, 0.002, 0.6121], ["Si", 0.1683, 0.3343, 0.6137], ["Si", 0.3388, 0.6694, 0.6139], ["Si", 0.3331, 0.1681, 0.6122], ["Si", 0.5023, 0.5014, 0.6144], ["Si", 0.6688, 0.832, 0.614], ["Si", 0.5043, 0.0057, 0.6151], ["Si", 0.6712, 0.3351, 0.614], ["Si", 0.8369, 0.6673, 0.6141], ["Si", 0.8354, 0.1663, 0.6132], ["C", 0.1719, 0.6712, 0.6003], ["C", 0.3346, 0.0008, 0.601], ["C", 0.1685, 0.1688, 0.5984], ["C", 0.3361, 0.5027, 0.5998], ["C", 0.5028, 0.8375, 0.6007], ["C", 0.5019, 0.3341, 0.6003], ["C", 0.6688, 0.6655, 0.6001], ["C", 0.8331, 0.9991, 0.5993], ["C", 0.6677, 0.1673, 0.5992], ["C", 0.8383, 0.5013, 0.6003], ["C", 0.0007, 0.8341, 0.5988], ["C", 0.0026, 0.3344, 0.5999], ["Si", 0.1675, 0.6675, 0.5575], ["Si", 0.3336, 0.9999, 0.5574], ["Si", 0.1669, 0.1673, 0.5567], ["Si", 0.3338, 0.5006, 0.5574], ["Si", 0.5005, 0.8345, 0.5577], ["Si", 0.5003, 0.3336, 0.5574], ["Si", 0.6669, 0.6661, 0.5576], ["Si", 0.8329, 0.9995, 0.5572], ["Si", 0.6666, 0.1663, 0.5573], ["Si", 0.8344, 0.5, 0.5578], ["Si", 0.9998, 0.8329, 0.557], ["Si", 0.0004, 0.3336, 0.5575], ["C", 0.1667, 0.5, 0.5432], ["C", 0.3333, 0.8333, 0.5432], ["C", 0.1667, 1.0, 0.5432], ["C", 0.3333, 0.3333, 0.5432], ["C", 0.5, 0.6667, 0.5432], ["C", 0.5, 0.1667, 0.5432], ["C", 0.6667, 0.5, 0.5432], ["C", 0.8333, 0.8333, 0.5432], ["C", 0.6667, 1.0, 0.5432], ["C", 0.8333, 0.3333, 0.5432], ["C", 0.0, 0.6667, 0.5432], ["C", 0.0, 0.1667, 0.5432], ["Si", 0.1667, 0.5, 0.5008], ["Si", 0.3333, 0.8333, 0.5008], ["Si", 0.1667, 1.0, 0.5008], ["Si", 0.3333, 0.3333, 0.5008], ["Si", 0.5, 0.6667, 0.5008], ["Si", 0.5, 0.1667, 0.5008], ["Si", 0.6667, 0.5, 0.5008], ["Si", 0.8333, 0.8333, 0.5008], ["Si", 0.6667, 1.0, 0.5008], ["Si", 0.8333, 0.3333, 0.5008], ["Si", 0.0, 0.6667, 0.5008], ["Si", 0.0, 0.1667, 0.5008], ["C", 0.1667, 0.6667, 0.4867], ["C", 0.3333, 0.0, 0.4867], ["C", 0.1667, 0.1667, 0.4867], ["C", 0.3333, 0.5, 0.4867], ["C", 0.5, 0.8333, 0.4867], ["C", 0.5, 0.3333, 0.4867], ["C", 0.6667, 0.6667, 0.4867], ["C", 0.8333, 0.0, 0.4867], ["C", 0.6667, 0.1667, 0.4867], ["C", 0.8333, 0.5, 0.4867], ["C", 0.0, 0.8333, 0.4867], ["C", 0.0, 0.3333, 0.4867], ["Si", 0.1667, 0.6667, 0.4444], ["Si", 0.3333, 0.0, 0.4444], ["Si", 0.1667, 0.1667, 0.4444], ["Si", 0.3333, 0.5, 0.4444], ["Si", 0.5, 0.8333, 0.4444], ["Si", 0.5, 0.3333, 0.4444], ["Si", 0.6667, 0.6667, 0.4444], ["Si", 0.8333, 0.0, 0.4444], ["Si", 0.6667, 0.1667, 0.4444], ["Si", 0.8333, 0.5, 0.4444], ["Si", 0.0, 0.8333, 0.4444], ["Si", 0.0, 0.3333, 0.4444], ["C", 1.0, 0.5, 0.4304], ["C", 0.1667, 0.8333, 0.4304], ["C", 0.0, 0.0, 0.4304], ["C", 0.1667, 0.3333, 0.4304], ["C", 0.3333, 0.6667, 0.4304], ["C", 0.3333, 0.1667, 0.4304], ["C", 0.5, 0.5, 0.4304], ["C", 0.6667, 0.8333, 0.4304], ["C", 0.5, 1.0, 0.4304], ["C", 0.6667, 0.3333, 0.4304], ["C", 0.8333, 0.6667, 0.4304], ["C", 0.8333, 0.1667, 0.4304], ["Si", 1.0, 0.5, 0.388], ["Si", 0.1667, 0.8333, 0.388], ["Si", 0.0, 0.0, 0.388], ["Si", 0.1667, 0.3333, 0.388], ["Si", 0.3333, 0.6667, 0.388], ["Si", 0.3333, 0.1667, 0.388], ["Si", 0.5, 0.5, 0.388], ["Si", 0.6667, 0.8333, 0.388], ["Si", 0.5, 1.0, 0.388], ["Si", 0.6667, 0.3333, 0.388], ["Si", 0.8333, 0.6667, 0.388], ["Si", 0.8333, 0.1667, 0.388], ["C", 0.1667, 0.6667, 0.3739], ["C", 0.3333, 0.0, 0.3739], ["C", 0.1667, 0.1667, 0.3739], ["C", 0.3333, 0.5, 0.3739], ["C", 0.5, 0.8333, 0.3739], ["C", 0.5, 0.3333, 0.3739], ["C", 0.6667, 0.6667, 0.3739], ["C", 0.8333, 0.0, 0.3739], ["C", 0.6667, 0.1667, 0.3739], ["C", 0.8333, 0.5, 0.3739], ["C", 0.0, 0.8333, 0.3739], ["C", 0.0, 0.3333, 0.3739], ["H", 0.1667, 0.6667, 0.35], ["H", 0.3333, 0.0, 0.35], ["H", 0.1667, 0.1667, 0.35], ["H", 0.3333, 0.5, 0.35], ["H", 0.5, 0.8333, 0.35], ["H", 0.5, 0.3333, 0.35], ["H", 0.6667, 0.6667, 0.35], ["H", 0.8333, 0.0, 0.35], ["H", 0.6667, 0.1667, 0.35], ["H", 0.8333, 0.5, 0.35], ["H", 0.0, 0.8333, 0.35], ["H", 0.0, 0.3333, 0.35], ["Si", 0.9959, 0.4999, 0.001], ["Si", 0.1633, 0.8312, 0.0004], ["Si", 0.9986, 0.0037, 0.999], ["Si", 0.1635, 0.3319, 0.9995], ["Si", 0.3289, 0.6621, 0.0012], ["Si", 0.3325, 0.1651, 0.9992], ["Si", 0.4962, 0.4992, 0.9986], ["Si", 0.6649, 0.8336, 0.0011], ["Si", 0.4892, 0.9908, 0.9975], ["Si", 0.6629, 0.3299, 0.9999], ["Si", 0.8327, 0.6678, 0.9996], ["Si", 0.8305, 0.1673, 0.0005], ["C", 0.1639, 0.6648, 0.0145], ["C", 0.3299, 0.9984, 0.0136], ["C", 0.167, 0.1676, 0.0133], ["C", 0.3298, 0.4973, 0.0141], ["C", 0.4953, 0.8301, 0.0139], ["C", 0.4978, 0.3331, 0.0129], ["C", 0.6641, 0.6649, 0.0132], ["C", 0.8322, 0.0018, 0.0142], ["C", 0.6599, 0.1599, 0.0129], ["C", 0.8297, 0.4986, 0.0145], ["C", 0.9991, 0.8362, 0.0135], ["C", 0.998, 0.3333, 0.0139], ["Si", 0.166, 0.6661, 0.0566], ["Si", 0.3328, 0.9999, 0.056], ["Si", 0.167, 0.1668, 0.0559], ["Si", 0.3327, 0.4993, 0.0564], ["Si", 0.499, 0.833, 0.0562], ["Si", 0.4997, 0.3335, 0.0558], ["Si", 0.6661, 0.6657, 0.0559], ["Si", 0.8334, 0.0006, 0.0563], ["Si", 0.6648, 0.1644, 0.0558], ["Si", 0.8325, 0.4997, 0.0564], ["Si", 0.0001, 0.8344, 0.056], ["Si", 0.9998, 0.3334, 0.0564], ["C", 0.1667, 0.5, 0.0703], ["C", 0.3333, 0.8333, 0.0703], ["C", 0.1667, 1.0, 0.0703], ["C", 0.3333, 0.3333, 0.0703], ["C", 0.5, 0.6667, 0.0703], ["C", 0.5, 0.1667, 0.0703], ["C", 0.6667, 0.5, 0.0703], ["C", 0.8333, 0.8333, 0.0703], ["C", 0.6667, 1.0, 0.0703], ["C", 0.8333, 0.3333, 0.0703], ["C", 0.0, 0.6667, 0.0703], ["C", 0.0, 0.1667, 0.0703], ["Si", 0.1667, 0.5, 0.1127], ["Si", 0.3333, 0.8333, 0.1127], ["Si", 0.1667, 1.0, 0.1127], ["Si", 0.3333, 0.3333, 0.1127], ["Si", 0.5, 0.6667, 0.1127], ["Si", 0.5, 0.1667, 0.1127], ["Si", 0.6667, 0.5, 0.1127], ["Si", 0.8333, 0.8333, 0.1127], ["Si", 0.6667, 1.0, 0.1127], ["Si", 0.8333, 0.3333, 0.1127], ["Si", 0.0, 0.6667, 0.1127], ["Si", 0.0, 0.1667, 0.1127], ["C", 0.1667, 0.6667, 0.1269], ["C", 0.3333, 0.0, 0.1269], ["C", 0.1667, 0.1667, 0.1269], ["C", 0.3333, 0.5, 0.1269], ["C", 0.5, 0.8333, 0.1269], ["C", 0.5, 0.3333, 0.1269], ["C", 0.6667, 0.6667, 0.1269], ["C", 0.8333, 0.0, 0.1269], ["C", 0.6667, 0.1667, 0.1269], ["C", 0.8333, 0.5, 0.1269], ["C", 0.0, 0.8333, 0.1269], ["C", 0.0, 0.3333, 0.1269], ["Si", 0.1667, 0.6667, 0.1691], ["Si", 0.3333, 0.0, 0.1691], ["Si", 0.1667, 0.1667, 0.1691], ["Si", 0.3333, 0.5, 0.1691], ["Si", 0.5, 0.8333, 0.1691], ["Si", 0.5, 0.3333, 0.1691], ["Si", 0.6667, 0.6667, 0.1691], ["Si", 0.8333, 0.0, 0.1691], ["Si", 0.6667, 0.1667, 0.1691], ["Si", 0.8333, 0.5, 0.1691], ["Si", 0.0, 0.8333, 0.1691], ["Si", 0.0, 0.3333, 0.1691], ["C", 1.0, 0.5, 0.1831], ["C", 0.1667, 0.8333, 0.1831], ["C", 0.0, 0.0, 0.1831], ["C", 0.1667, 0.3333, 0.1831], ["C", 0.3333, 0.6667, 0.1831], ["C", 0.3333, 0.1667, 0.1831], ["C", 0.5, 0.5, 0.1831], ["C", 0.6667, 0.8333, 0.1831], ["C", 0.5, 1.0, 0.1831], ["C", 0.6667, 0.3333, 0.1831], ["C", 0.8333, 0.6667, 0.1831], ["C", 0.8333, 0.1667, 0.1831], ["Si", 1.0, 0.5, 0.2255], ["Si", 0.1667, 0.8333, 0.2255], ["Si", 0.0, 0.0, 0.2255], ["Si", 0.1667, 0.3333, 0.2255], ["Si", 0.3333, 0.6667, 0.2255], ["Si", 0.3333, 0.1667, 0.2255], ["Si", 0.5, 0.5, 0.2255], ["Si", 0.6667, 0.8333, 0.2255], ["Si", 0.5, 1.0, 0.2255], ["Si", 0.6667, 0.3333, 0.2255], ["Si", 0.8333, 0.6667, 0.2255], ["Si", 0.8333, 0.1667, 0.2255], ["C", 0.1667, 0.6667, 0.2396], ["C", 0.3333, 0.0, 0.2396], ["C", 0.1667, 0.1667, 0.2396], ["C", 0.3333, 0.5, 0.2396], ["C", 0.5, 0.8333, 0.2396], ["C", 0.5, 0.3333, 0.2396], ["C", 0.6667, 0.6667, 0.2396], ["C", 0.8333, 0.0, 0.2396], ["C", 0.6667, 0.1667, 0.2396], ["C", 0.8333, 0.5, 0.2396], ["C", 0.0, 0.8333, 0.2396], ["C", 0.0, 0.3333, 0.2396], ["H", 0.1667, 0.6667, 0.2636], ["H", 0.3333, 0.0, 0.2636], ["H", 0.1667, 0.1667, 0.2636], ["H", 0.3333, 0.5, 0.2636], ["H", 0.5, 0.8333, 0.2636], ["H", 0.5, 0.3333, 0.2636], ["H", 0.6667, 0.6667, 0.2636], ["H", 0.8333, 0.0, 0.2636], ["H", 0.6667, 0.1667, 0.2636], ["H", 0.8333, 0.5, 0.2636], ["H", 0.0, 0.8333, 0.2636], ["H", 0.0, 0.3333, 0.2636], ["O", 0.8273, 0.1633, 0.6492], ["O", 0.7303, 0.4192, 0.8075], ["O", 0.5498, 0.7875, 0.8589], ["Al", 0.9704, 0.7299, 0.6786], ["O", 0.1605, 0.6992, 0.9162], ["O", 0.8145, 0.2844, 0.9089], ["Al", 0.3338, 0.3357, 0.6653], ["Al", 0.8198, 0.5342, 0.8415], ["O", 0.0454, 0.815, 0.7564], ["Al", 0.1535, 0.0076, 0.6654], ["Nb", 0.8968, 0.1195, 0.7644], ["O", 0.0003, 0.0306, 0.9631], ["Al", 0.1177, 0.8043, 0.8925], ["Al", 0.4209, 0.2437, 0.7266], ["O", 0.3169, 0.6468, 0.9631], ["O", 0.6154, 0.2427, 0.7632], ["O", 0.6689, 0.8067, 0.8033], ["Al", 0.9138, 0.2939, 0.8767], ["Al", 0.522, 0.761, 0.6757], ["Al", 0.925, 0.0484, 0.8808], ["O", 0.3145, 0.1651, 0.6513], ["O", 0.5947, 0.9337, 0.6971], ["O", 0.3243, 0.5025, 0.7519], ["Al", 0.9955, 0.6692, 0.943], ["O", 0.2721, 0.9769, 0.901], ["Al", 0.9662, 0.8326, 0.8369], ["O", 0.7207, 0.5374, 0.8732], ["O", 0.669, 0.578, 0.7627], ["O", 0.6561, 0.8146, 0.6499], ["Nb", 0.3762, 0.1547, 0.9206], ["O", 0.105, 0.9701, 0.8127], ["Al", 0.2128, 0.6557, 0.7932], ["O", 0.4747, 0.8043, 0.9166], ["Al", 0.6553, 0.588, 0.723], ["O", 0.8531, 0.6764, 0.9638], ["O", 0.8481, 0.6708, 0.6503], ["O", 0.0203, 0.2246, 0.9054], ["O", 0.3493, 0.6758, 0.6521], ["O", 0.6953, 0.0472, 0.7523], ["O", 0.0412, 0.5218, 0.6504], ["O", 0.3226, 0.5038, 0.9041], ["O", 0.3307, 0.7731, 0.7], ["O", 0.9183, 0.0554, 0.8022], ["O", 0.2904, 0.2507, 0.9054], ["O", 0.1011, 0.3884, 0.8609], ["Al", 0.3191, 0.6574, 0.7323], ["Al", 0.0887, 0.1242, 0.8218], ["Al", 0.8252, 0.351, 0.9455], ["O", 0.8881, 0.2678, 0.7823], ["O", 0.874, 0.4816, 0.7505], ["O", 0.8479, 0.1931, 0.9625], ["Al", 0.6746, 0.648, 0.7986], ["O", 0.9831, 0.5009, 0.9633], ["Al", 0.0232, 0.6473, 0.7377], ["O", 0.6686, 0.3183, 0.9639], ["O", 0.4545, 0.9589, 0.9613], ["O", 0.4666, 0.8238, 0.7537], ["O", 0.7542, 0.2436, 0.7044], ["O", 0.4726, 0.4969, 0.9622], ["O", 0.5992, 0.4001, 0.7178], ["O", 0.4874, 0.4856, 0.6515], ["Al", 0.4443, 0.9642, 0.6913], ["Al", 0.7318, 0.3846, 0.8921], ["O", 0.3102, 0.2974, 0.7047], ["O", 0.5873, 0.0106, 0.8112], ["Al", 0.1792, 0.6112, 0.6771], ["O", 0.0393, 0.5149, 0.8081], ["O", 0.3513, 0.0367, 0.7685], ["O", 0.6733, 0.3251, 0.6501], ["O", 0.8237, 0.5128, 0.9216], ["Al", 0.578, 0.3845, 0.7817], ["O", 0.6692, 0.8449, 0.9656], ["Al", 0.2143, 0.3687, 0.7245], ["O", 0.1002, 0.1416, 0.8608], ["Al", 0.949, 0.8626, 0.7289], ["O", 0.0647, 0.2187, 0.7417], ["O", 0.1544, 0.8467, 0.6517], ["O", 0.036, 0.7431, 0.8569], ["Nb", 0.5106, 0.0113, 0.7737], ["O", 0.2119, 0.5071, 0.7045], ["O", 0.5514, 0.2538, 0.9012], ["Al", 0.6404, 0.88, 0.7306], ["O", 0.8223, 0.9867, 0.9147], ["O", 0.4004, 0.3068, 0.764], ["O", 0.5131, 0.482, 0.8073], ["O", 0.8441, 0.3977, 0.8592], ["O", 0.3393, 0.1597, 0.962], ["Al", 0.1905, 0.3179, 0.8868], ["O", 0.1836, 0.2999, 0.8069], ["Al", 0.8716, 0.418, 0.7876], ["Al", 0.7216, 0.3382, 0.7298], ["O", 0.0505, 0.6467, 0.6994], ["O", 0.8401, 0.69, 0.7124], ["O", 0.8571, 0.8964, 0.8542], ["O", 0.1731, 0.646, 0.7547], ["O", 0.5124, 0.0257, 0.6534], ["O", 0.0673, 0.9203, 0.6986], ["Al", 0.1853, 0.9107, 0.7849], ["O", 0.8287, 0.9216, 0.7403], ["O", 0.1845, 0.3343, 0.6501], ["O", 0.6394, 0.6943, 0.9086], ["O", 0.834, 0.682, 0.8177], ["O", 0.5669, 0.692, 0.7121], ["Al", 0.6563, 0.8508, 0.9288], ["O", 0.9635, 0.7826, 0.9118], ["O", 0.1613, 0.807, 0.9637], ["O", 0.011, 0.0075, 0.6481], ["O", 0.3011, 0.5668, 0.8077], ["O", 0.1642, 0.3401, 0.9618], ["O", 0.2677, 0.8284, 0.8033], ["Al", 0.3202, 0.4905, 0.9462], ["Al", 0.4748, 0.6734, 0.8925], ["Al", 0.7102, 0.2015, 0.6675], ["O", 0.4172, 0.0916, 0.71], ["Al", 0.3494, 0.4348, 0.7867], ["O", 0.8199, 0.1121, 0.8591], ["Al", 0.3213, 0.7974, 0.9413], ["Al", 0.1375, 0.4291, 0.8234], ["Nb", 0.6895, 0.9256, 0.8351], ["Al", 0.9489, 0.1304, 0.9411], ["Al", 0.7788, 0.647, 0.9074]]}, "definitions": "The barrier for holes is the channel's valence edge less the insulator's, and that for electrons is the insulator's conduction edge less the channel's. By our own rule, the glass's valence edge passes over one filled level for every 20 anions, which in oxides usually puts it 0.2 to 0.7 eV under the highest, and with nitrogen can put it further. Its conduction edge passes over up to as many empty levels that are spread over fewer than ten atoms.", "run_times": ["r²SCAN and HSE06 on the channel's crystal (8 atoms): 8 s on 16 vCPUs (Intel Xeon).", "melt, quench and vibrations of the glass with PET-MAD, 6 runs (120 atoms): 2,654 to 5,078 s each on 4 vCPUs (AMD EPYC).", "r²SCAN relaxation of the glass in the DFT code, 6 runs (120 atoms): 116 to 517 s each on 16 vCPUs (AMD EPYC, Intel Xeon).", "levels of the glass in the DFT code, once with HSE06 and twice with dielectric-dependent PBE0, 6 runs (120 atoms): 138 to 268 s each on 16 vCPUs (AMD EPYC).", "melt and quench of the insulator on the channel with PET-MAD, 10 runs (289 atoms): 871 to 1,598 s each on 16 vCPUs (AMD EPYC, Intel Xeon).", "r²SCAN relaxation of the stack in the DFT code, 10 runs (385 atoms): 199 to 617 s each on 16 vCPUs (AMD EPYC, Intel Xeon)."]}